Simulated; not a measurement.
{"formula": "NiAm6Si2S14", "space_group": "P3", "property": "relaxed structure and formation energy", "method": {"name": "r²SCAN", "program": "dft", "known_error": "On compounds of Pa to Cm in our tests, with or without rVV10, it missed over 50 measured formation enthalpies by 0.07 to 0.08 eV per atom and 147 volumes by 2.2% on average."}, "notes": ["DFT took every step of the relaxation. No distortion of lower symmetry was looked for, except any that an order of spins or orbitals brings, so the crystal may be unstable against one.", "The values with spin–orbit coupling rest on a further run, with no atom moved and the spins started along c. All the others leave it out. With Pa to Cm we haven't tested the coupling's effect on the formation energy against measurement, and it can differ much between functionals and between programs.", "The hull is built from a list of measured and predicted phases of these elements, in the same method. Most of those were relaxed by a learned potential and then loosely by DFT, which in a few left the potential's cell as it was.", "In our tests the cohesive energies of 22 transition metals missed by 0.4 eV per atom on average, and a compound carries its elements' errors in proportion.", "In our tests the cohesive energies of Th to Cm missed by up to 1 eV per atom.", "The density takes Am's mass number as 243.", "The states at the Fermi level are averaged over about 0.1 eV.", "A label such as Am1 counts that element's sites, in the structure's order.", "Our list of phases has no other structure of this formula, so none was compared.", "Nearly all the compounds of Am from which the hull is built are copies of like elements' compounds, so a missing competing phase is likelier than usual.", "A partly filled 5f shell has several states in r²SCAN, and a calculation can end in one that is up to 0.1 eV per atom above the lowest, with another gap and another ranking of the magnetic orders. In our tests against measurement, r²SCAN bound trivalent americium too weakly, by about 0.8 eV for each Am atom, and tetravalent by 0.4. So it can make americium divalent where it really isn't.", "The moments on americium are the spins alone, without the orbital moment. In trivalent americium, the usual kind, the orbital moment cancels the spin, so americium may really have no moment.", "Americium has no stable isotope, so this crystal is radioactive.", "r²SCAN puts the filled 5f levels of americium too high and the empty ones too low, which can close a gap, and then makes its magnetic order unreliable.", "Without a U, r²SCAN can turn an insulating sulfide or selenide with moments into a metal, as r²SCAN did GaV₄S₈ in our tests, though most such metals had no gap in HSE06 either.", "r²SCAN can give a metal moments that are too large, or that the real one lacks, and can choose the wrong order."], "structure": {"cell": {"a": 10.022, "c": 5.698}, "sites": [["Ni", "1a", 0, 0, -0.0008], ["Am", "3d", 0.1236, 0.3515, 0.7339], ["Am", "3d", 0.3543, 0.2341, 0.2262], ["Si", "1b", "1/3", "2/3", 0.1457], ["Si", "1c", "2/3", "1/3", 0.6443], ["S", "1b", "1/3", "2/3", 0.5103], ["S", "1c", "2/3", "1/3", 0.0106], ["S", "3d", 0.0806, 0.2392, 0.2286], ["S", "3d", 0.1103, 0.5861, 0.9987], ["S", "3d", 0.2399, 0.155, 0.7579], ["S", "3d", 0.5205, 0.1098, 0.5013]], "relaxed_in": "r²SCAN", "before_relaxation": {"source": "a guess, made by putting other elements into another crystal's structure, with its cell estimated from like compounds, by learned potentials and a fit to DFT's volumes", "space_group": "P3", "cell": {"a": 10.053, "c": 5.652}, "sites": [["Ni", "1a", 0, 0, 0], ["Am", "3d", 0.1225, 0.3536, 0.7317], ["Am", "3d", 0.3545, 0.2314, 0.2278], ["Si", "1b", "1/3", "2/3", 0.1406], ["Si", "1c", "2/3", "1/3", 0.643], ["S", "1b", "1/3", "2/3", 0.5116], ["S", "1c", "2/3", "1/3", 0.014], ["S", "3d", 0.0821, 0.2417, 0.2305], ["S", "3d", 0.1099, 0.5883, 0.9944], ["S", "3d", 0.2404, 0.1557, 0.7602], ["S", "3d", 0.5206, 0.1097, 0.4974]]}}, "values": {"formation_energy_eV_per_atom": -1.562, "energy_above_hull_meV_per_atom": 0, "cohesive_energy_eV_per_atom": 4.57, "band_gap_eV": 0.0, "states_at_fermi_level_per_eV_per_atom": 0.34, "unenhanced_sommerfeld_coefficient_mJ_per_K2_per_mol_of_atoms": 0.81, "density_g_per_cm3": 6.77, "volume_Å3_per_atom": 21.55, "magnetic_order": "ferrimagnetic", "kind_of_order_is_decided_in_this_method": true, "net_moment_μB_per_formula_unit": 34.0, "formation_energy_with_spin_orbit_eV_per_atom": -1.599, "band_gap_with_spin_orbit_eV": 0.0, "states_at_fermi_level_with_spin_orbit_per_eV_per_atom": 0.48, "dimensions_of_bonding": 3, "is_polar": true, "nearest_neighbours_Å": {"Si–S": 2.08, "Ni–S": 2.48, "Am–S": 2.74}, "neighbours": {"Ni": "6 S (3 at 2.48 and 3 at 2.52 Å) [NiS₆ octahedron, angles 85 to 95°]", "Am1 and Am2": "8 S at 2.74 to 3.20 Å", "Si1 and Si2": "4 S at 2.08 to 2.13 Å [SiS₄ tetrahedron, angles 106 to 113°]", "S1, S2, S4 and S6": "1 Si at 2.08 to 2.13 Å and 3 Am at 2.85 to 3.06 Å", "S3 and S5": "1 Ni at 2.48 to 2.52 Å and 4 Am at 2.74 to 3.20 Å"}, "shortest_distances_of_other_pairs_Å": {"Ni–Am": 3.38, "Am–Si": 3.64}, "lowest_mixture_of_other_formulas": [{"formula": "Am3S4", "space_group": "I-43d", "share_of_atoms": 0.609, "formation_energy_eV_per_atom": -2.149, "structure_is_by_analogy": true}, {"formula": "SiS2", "space_group": "Ibam", "share_of_atoms": 0.261, "formation_energy_eV_per_atom": -0.759, "structure_is_from": "the Materials Project"}, {"formula": "NiS2", "space_group": "Pa-3", "share_of_atoms": 0.13, "formation_energy_eV_per_atom": -0.429, "structure_is_from": "the Materials Project"}], "energy_above_that_mixture_meV_per_atom": 0}, "notes_on_the_results": {"notes": ["Through its 6 S, Ni shares faces with 6 Am, and corners with 6 Am. Through its 8 S, each Am shares faces with 1 Ni and 2 Am, edges with 4 Am and 1 Si, and corners with 1 Ni, 6 Am and 2 Si. Through its 4 S, each Si shares edges with 3 Am, and corners with 6 Am.", "The formation energy is relative to ferromagnetic fcc Ni, distorted double hcp Am (antiferromagnetic in r²SCAN, unlike the real metal), diamond Si and orthorhombic S₈.", "The relaxed crystal is itself among the listed phases, one built by analogy with a form of La₆NiSi₂S₁₄."]}, "run_times": {"relaxation_and_ground_state": ["r²SCAN single point (23 atoms, 24 k-points, spin-polarised): 5.4 min on 4 vCPUs (Intel Xeon).", "r²SCAN single point, 30 runs (spin-polarised): from 43 s (23 atoms, 112 k-points, light settings) to 17 min (46 atoms, 4×4×4 k-mesh, light settings) on 16 vCPUs, summing to 3.4 h.", "r²SCAN single point, 4 runs (spin-polarised, light settings): from 10 min (23 atoms, 112 k-points) to 18 min (46 atoms, 64 k-points) on 32 vCPUs (Intel Xeon), summing to 53 min.", "r²SCAN relaxation (23 atoms, 112 k-points, spin-polarised, 8 steps): 20 min on 16 vCPUs (Intel Xeon).", "r²SCAN single point with band energies, 2 runs (23 atoms, 225 k-points, spin-polarised): 3.2 min (bands at 92 k-points) and 8.6 min (bands at 14 k-points) on 16 vCPUs.", "r²SCAN single point with density of states (23 atoms, 36 k-points, 288-point k-mesh for the density of states, spin-polarised): 3.7 min on 16 vCPUs (Intel Xeon).", "r²SCAN+SOC single point with density of states (23 atoms, 36 k-points, 288-point k-mesh for the density of states): 35 min on 16 vCPUs (Intel Xeon).", "Together these used 103 vCPU-hours."]}}